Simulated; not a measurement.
{"fragment": "CH3CC", "formula": "C3H3", "face": "NiAl(100)", "about": "Part of a network of reactions for the thermal atomic layer deposition of NiAl on itself. The slab was cut from the crystal at rev-vdW-DF2's lattice (a = 2.881 Å), and is 8.6 Å thick, with its lowest 57% of atoms held and Al outermost. In rev-vdW-DF2 its surface energy is 26% above that of the lowest face that was tried, (110), at chemical potentials midway between those of the film's equilibria with its two neighbouring solids. In rev-vdW-DF2's tests of this slab with Cl, CO and an adatom, a finer k-mesh than the energies' moved an energy of adsorption by up to 0.02 eV (1.4%), a wider cell (where the site was the same) by 0.007 eV (0.4%), and more held layers by 0.03 eV (1.9%), where the percentages are of those energies' mean size.", "method": "Plane-wave PAW DFT. rev-vdW-DF2 made the structures and vibrations, from starts that learned potentials proposed, and r²SCAN+rVV10, optB88-vdW and RPBE are single points on those structures. optB88-vdW is close kin to rev-vdW-DF2, so their agreement shows little, and RPBE has no dispersion, so it binds large fragments too weakly. A star marks what is adsorbed. Each fragment is alone in its cell on a clean face, where a film that grows is crowded and rough. Energies are electronic, with no zero-point energy unless they say so. The slab is Al48Ni36, with its lowest 48 atoms held, in a cell of 1.00 nm² by 25 Å, with a dipole correction. Its k-mesh is 2×2 shifted for structures and 3×3 shifted for energies, which are extrapolated from a Gaussian smearing of 0.2 eV. Each energy had a search for lower electronic states. rev-vdW-DF2's also tested for a magnet, and the other methods have spin only where it found one. Free molecules and solids were relaxed in rev-vdW-DF2 too, in cells and meshes of their own, and each method has one cutoff for them and the slab. Atoms count as bonded within 1.22 times the sum of their covalent radii plus 0.1 Å, and hollows of different stacking aren't told apart. Wavenumbers are with the slab held still, so by the reduced mass the stretch of a bond to one of its atoms is too low, by up to about half where that atom is much the lighter.", "search": "The learned potential PET-MAD relaxed 112 starts, which were made by docking it at random sites. It then tried 64 changes to the lowest. Another learned potential relaxed 144 more starts. DFT relaxed 2 of the proposed structures.", "known_errors": ["Against 9 binding energies of H, O and small molecules on Ru, Rh and Ir, derived from measurements, the mean absolute error was 0.33 eV (29% of the mean size) in rev-vdW-DF2, 0.49 (43%) in r²SCAN+rVV10, 0.33 (29%) in optB88-vdW and 0.29 (25%) in RPBE. In rev-vdW-DF2, all of them were too strong. RPBE's error is mostly that of NH₃ and two alkanes, which it binds too weakly or not at all. In rev-vdW-DF2, 7 differences between them of over 0.2 eV (0.61 on average) were 25% off, and 100% had the right sign. So rev-vdW-DF2 missed our pass mark (0.2 eV and 25%, with differences under 50% off and 85% right in sign). Trends between faces are barely tested. No measured case had a halogen, a precursor or a large ligand, or was on Mo or a compound.", "A random 75 early fragments were searched again, about three times as hard and from another seed. In rev-vdW-DF2 that found a state over 0.1 eV lower (3% of a mean formation energy) in 6 of them, by at most 0.8 eV. The larger ones among them had had about 50 to 65 starts on PET-MAD, where later ones have 112."], "formation_energy_eV": {"reaction": "3 CH4(g) → CH3CC* + 4.5 H2(g)", "rev-vdW-DF2": 2.87, "r²SCAN+rVV10": 3.28, "optB88-vdW": 2.79, "RPBE": 3.76, "range": "0.97 eV, 31% of their mean size (0.49 eV without RPBE)", "signs": "agree"}, "in_rev-vdW-DF2": {"bonded": "C to 4 Al and 1 Ni; C to 2 Al", "bonds_to_the_slab_Å": {"C1–Al(s)": [1.99, 1.99, 2.42, 2.42], "C1–Ni(s)": [2.19], "C2–Al(s)": [2.03, 2.04]}, "own_bonds_Å": {"C1–C2": 1.46, "C2–C3": 1.51, "C3–H4": 1.1, "C3–H5": 1.1, "C3–H6": 1.1}, "bader_charge_e": -2.6, "bader_charges_e": {"C1": -1.57, "C2": -1.07, "C3": 0.04, "H4": -0.0, "H5": -0.0, "H6": -0.0}, "work_function_eV": {"clean": 4.22, "with_it": 4.24}, "d_band_centre_of_the_bonded_atoms_when_clean_eV": -1.98, "largest_move_of_a_slab_atom_Å": 0.15, "wavenumbers_cm-1": "128 139 211 273 330 358 423 509 862 975 1029 1186 1345 1420 1425 2892 2939 2987", "poses_and_their_eV_above_it_on_the_structures_mesh": [["C to 4 Al and 1 Ni; C to 2 Al", 0.0], ["C to 2 Al; C to 1 Al", 0.5]], "structure_Å": "C1 0.00 0.00 0.72; C2 0.70 1.06 1.43; C3 0.74 1.11 2.94; H4 -0.28 1.18 3.35; H5 1.32 1.97 3.30; H6 1.20 0.19 3.35; Ni(s) 0.20 0.30 -1.44; Al(s) -0.12 2.33 0.07; Al(s) 2.20 0.79 0.07; Al(s) -1.85 -0.16 0.01; Al(s) 0.56 -1.77 0.01"}, "run_times": ["a search for a fragment's poses with the learned potential PET-MAD (90 atoms): 378 s on 16 vCPUs (AMD EPYC).", "relaxations with a learned potential, and not DFT (90 atoms): 33 s on one shared H100.", "rev-vdW-DF2 relaxation of a slab, 3 runs (84 to 90 atoms): 53 to 105 s each on 16 vCPUs (AMD EPYC, Intel Xeon).", "rev-vdW-DF2 single point on a slab, with a search for lower electronic states, 3 runs (84 to 90 atoms): 25 to 516 s each on 16 vCPUs (AMD EPYC, Intel Xeon).", "r²SCAN+rVV10 single point on a slab, with a search for lower electronic states, 2 runs (84 to 90 atoms): 214 to 339 s each on 16 vCPUs (Intel Xeon).", "optB88-vdW single point on a slab, with a search for lower electronic states, 2 runs (84 to 90 atoms): 37 to 163 s each on 16 vCPUs (AMD EPYC, Intel Xeon).", "RPBE single point on a slab, with a search for lower electronic states, 2 runs (84 to 90 atoms): 58 to 62 s each on 16 vCPUs (Intel Xeon).", "rev-vdW-DF2 force constants of an adsorbate by finite differences in the DFT code (90 atoms): 497 s on 16 vCPUs (AMD EPYC)."]}